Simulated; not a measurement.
{"formula": "CaCu6Sb2", "space_group": "P4/mmm", "property": "optical response and colour of a metal", "method": {"name": "r²SCAN", "program": "dft", "known_error": "In our tests on 21 metals, its reflectance near 633 nm missed the measured one by 4 percentage points in the median, but by 19 to 28 in copper, TiN and AuAl₂, and in an earlier test by 38 in VN."}, "notes": ["The spectrum is that of independent particles, without local fields or spin–orbit coupling. The free electrons' damping isn't calculated, but taken as 0.1 eV. The transitions between bands are smeared by 0.1 eV, and their lifetimes, which would smooth peaks and dips, are left out.", "A reflectance is a flat surface's at normal incidence, and the colour is that of its mirror reflection in daylight. They and ε are means over polarisations. The film is free-standing and has that mean ε, and the sunlight is AM1.5G. The sphere is far smaller than the wavelength, and a value for a range is a mean over photon energy. The dip is the lowest clear local minimum from 390 to 750 nm, and its place is only rough.", "r²SCAN puts the filled d bands of Cu too high, so any transitions from them begin too low, in a true metal by some tenths of an eV.", "The lowest plasmon is taken as the first energy at which ε₁ rises through zero with an ε₂ under 2, or under 5 if that zero is sharp. The strongest peak of energy loss can lie far higher. Over 8 eV ε₁ often grazes zero, so the plasmon can be many eV wide, and another zero could have counted. Its energy hasn't been tested against measurement."], "values": {"unscreened_plasma_energy_of_free_electrons_eV": 5.33, "least_unscreened_plasma_energy_over_polarisations_eV": 5.07, "polarisation_of_plasmon_and_onset": "none, as they are those of the mean ε", "lowest_plasmon_eV": 13.69, "interband_onset_eV": null, "reflectance_percent": {"450 nm": 41, "550 nm": 51, "633 nm": 57, "650 nm": 57}, "permittivity_at_633_nm": {"ε1": -4.8, "ε2": 12}, "dip_in_reflectance": {"wavelength_nm": 460, "reflectance_percent": 41}, "interband_ε2": {"0.5 eV": 47, "0.75 eV": 31, "1 eV": 27, "1.25 eV": 23, "1.5 eV": 16, "2 eV": 11, "3 eV": 11, "5 eV": 6.1}, "plasmonic_quality_−ε1/ε2_at_633_nm": 0.4, "colour_CIELAB": {"L*": 77, "a*": 3, "b*": 10, "C*": 11}, "sunlight_absorbed_by_an_opaque_piece_percent": 40, "daylight_through_a_10_nm_film_percent": 40, "width_of_hyperbolic_range_eV": 0.0, "absorption_of_a_small_sphere_in_water_um2_per_um3": {"400 to 700 nm": 21, "700 to 1350 nm": 8.2}, "mean_interband_ε2_from_800_to_2500_nm": 28}, "structure": {"cell": {"a": 4.198, "c": 8.9}, "sites": [["Ca", "1a", 0, 0, 0], ["Cu", "1b", 0, 0, 0.5], ["Cu", "1d", 0.5, 0.5, 0.5], ["Cu", "4i", 0, 0.5, 0.3507], ["Sb", "2h", 0.5, 0.5, 0.1797]], "relaxed_in": "r²SCAN", "starting_structure": "a guess, made by putting other elements into a known structure and scaling its cell"}, "ground_state": {"method": "r²SCAN", "program": "dft", "energy_above_hull_meV_per_atom": 96, "magnetic_order": "none"}, "notes_on_the_results": {"notes": ["The free electrons' plasma energy is 5.33 eV (5.4 across c and 5.1 along c). The mean ε₁ first rises through zero at 2.58 eV, but with an ε₂ of 9.6 that is too damped to count as a plasmon. The lowest zero that is sharp, or has little loss, is the plasmon at 13.69 eV.", "The mean ε₂ of the transitions between bands is already over 1 at 0.3 eV, the lowest energy that is looked at, so no onset is given. A clear window, in which it stays under 1 just above the plasmon, is looked for only where the plasmon lies under 5 eV.", "At 633 nm, by axis, ε is 1.3 + 13i across c and −17 + 8.9i along c. Depending on the polarisation, it reflects 45% across c and 81% along c, a contrast of 36 points.", "Between 0.5 and 5 eV, a small sphere of it in water absorbs with its most prominent peak at 1.52 eV, where its cross-section for each volume is 15 μm² per μm³ and ε is −3.1 + 7.9i for the polarisation that absorbs most. By 5 eV that cross-section has risen further, to 77. The sphere's plasmon needs ε₁ near −3.5 and a small ε₂.", "From 1.63 eV to 3.79 eV, ε₁ is negative for one polarisation and positive for another. But to count as hyperbolic it has to be larger in size than ε₂ in both, and no such range is 0.05 eV wide. Within that stretch it comes nearest at 1.80 eV, where ε is 2.5 + 12i across c and −24 + 13i along c."]}, "run_times": {"this_property": ["r²SCAN single point with independent-particle optics (9 atoms, 384 k-points, 192-point k-mesh for the optics, 132 bands, k·p interpolation between the k-points): 90 s on 4 vCPUs (AMD EPYC)."]}}